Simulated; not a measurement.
{"formula": "SrLaPt2", "space_group": "Amm2", "property": "surface energy and work function", "of": {"face": "(1 0 0)", "termination": "half a plane of SrPt, with LaPt at 2.25 Å beneath it as cut"}, "method": {"name": "r²SCAN on a slab", "program": "dft", "known_error": "In our r²SCAN tests, work functions were 0.2 eV too low on average and up to 0.7 (37 faces of 16 crystals), and five elements' mean surface energies within 21% of measurement; compounds' are untested."}, "notes": ["The surface stress is rough: in our test on one face of a metal, it went from 0.8 to 1.9 N/m with the mesh and the thickness.", "The cut leaves half of one plane on each side, and a face that ends in a whole plane can have very different values.", "The cut breaks 13.1 Sr–La (3.82 to 3.95 Å), 13.1 Sr–Pt (3.11 to 3.24 Å), 8.8 La–Pt (3.08 Å) and 4.4 Pt–Pt (2.92 Å) bonds per nm², for the two new faces together.", "The slab is bare and stoichiometric. A learned potential (PET-OMat) chose its cut and starting positions, from which r²SCAN relaxed it. A reconstruction may have been missed, and no other thickness was tried.", "The values leave out spin–orbit coupling."], "structure": {"cell": {"a": 4.503, "b": 4.063, "c": 11.231}, "sites": [["Sr", "2a", 0, 0, 0], ["La", "2b", 0.5, 0, 0.2744], ["Pt", "2a", 0, 0, 0.7246], ["Pt", "2b", 0.5, 0, 0.5597]], "relaxed_in": "r²SCAN", "starting_structure": "a calculated one from the Alexandria database", "slab": {"atoms": 24, "thickness_A": 13.5, "surface_cell": {"a": 5.97, "b": 8.13, "gamma": 70.1}}}, "values": {"surface_energy_J_per_m2": 0.96, "work_function_eV": 2.45, "tensile_surface_stress_averaged_over_directions_N_per_m": 0.9, "outer_atoms_move_out_from_slab_middle_A": {"Sr": -0.02, "Pt": -0.36}}, "ground_state": {"method": "r²SCAN", "program": "dft", "energy_above_hull_meV_per_atom": 34, "magnetic_order": "none"}, "notes_on_the_results": {"notes": ["Another cut of this face gives 0.93 J/m², as the mean of its two sides.", "The remaining notes are on the crystal's structure and ground state.", "The crystal lies 34 meV per atom above another structure of this formula, one built by analogy with a form of SrLaGa₂, in space group P2_1/m."]}, "run_times": {"this_property": ["The learned potential PET-OMat, first guess at the structure, which DFT may not use (4 atoms): 5 s on 4 vCPUs (AMD EPYC).", "The learned potential PET-OMat, screening and relaxations of candidate slabs, 3 runs (at most 112 atoms): from 18 s (1 face) to 97 s (13 faces) on 16 vCPUs, summing to 2.3 min.", "r²SCAN relaxation in a fixed cell, 5 runs (cell with vacuum): from 11 s (12 atoms, 72 k-points, 4 steps) to 3.0 min (32 atoms, 32 k-points, 5 steps) on 16 vCPUs, summing to 5.4 min.", "r²SCAN single point, 7 runs: from 12 s (8 atoms, 1,050 k-points) to 2.6 min (24 atoms, 70 k-points, cell with vacuum) on 16 vCPUs, summing to 7.6 min.", "r²SCAN single point, 3 runs (4 atoms): from 90 s (2,940 k-points) to 1.9 min (2,040 k-points) on 4 vCPUs (Intel Xeon), summing to 5.4 min.", "Together these used 4.4 vCPU-hours.", "These runs were for 5 cuts of its faces together."]}}